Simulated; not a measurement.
{"formula": "Fe3Al2Si3", "space_group": "P-1", "property": "Seebeck coefficient against doping and temperature", "of": {"carriers": "electrons"}, "method": {"name": "Boltzmann equation at a constant relaxation time, on r²SCAN's bands with spin–orbit coupling", "program": "The DFT code and BoltzTraP2 26.3.1", "known_error": "In our tests on 18 doped crystals with gaps under 1 eV in r²SCAN, it missed 76 measured coefficients by 24 μV/K in the median, and nine in ten by under 100."}, "notes": ["In an intermetallic compound of a transition metal, HSE06 can make the gap far too wide.", "The undoped values hang on the gap, and the coefficient above all on the assumption that electrons and holes have the same relaxation time. At 300 K they hold only for a perfect crystal, since a real one's defects can outnumber so few carriers.", "Each mass is that of one parabolic band with as many electrons and the same conductivity or Seebeck coefficient. Those are of the electrons alone, and count the undoped crystal's own among them.", "The values without an axis are for grains of all orientations side by side. In so low a symmetry the axes are the conductivity's principal ones, which are found anew at each doping and temperature.", "While one sign of carrier conducts, the coefficient depends on how the relaxation time changes with energy, and not on its length. The second set of values has scattering in proportion to the density of states, which in doped crystals missed measurements by more, nearly always falling short, and sometimes had the wrong sign.", "Doping only moves the Fermi level in the static crystal's bands, which is crude at 10²¹ per cm³. Phonon drag and polarons are left out, and whether the crystal can be so doped or so heated isn't calculated.", "The remaining notes are on the crystal's structure and ground state.", "In an intermetallic compound, boride, carbide or silicide of a transition metal, the gap in r²SCAN can be too wide as well as too narrow."], "caution": "Some of these results are doubtful; see the notes after them.", "structure": {"cell": {"a": 4.561, "b": 6.27, "c": 7.392, "alpha": 101.85, "beta": 106.78, "gamma": 100.58}, "sites": [["Fe", "2i", 0.0393, 0.2914, 0.4143], ["Fe", "2i", 0.1345, 0.3181, 0.0569], ["Fe", "2i", 0.3645, 0.028, 0.2328], ["Al", "2i", 0.0503, 0.6443, 0.272], ["Al", "2i", 0.4135, 0.6749, 0.0512], ["Si", "2i", 0.1802, 0.9771, 0.8876], ["Si", "2i", 0.2752, 0.0411, 0.5322], ["Si", "2i", 0.4582, 0.587, 0.6521]], "relaxed_in": "r²SCAN", "starting_structure": "a measured one from the Crystallography Open Database"}, "values": {"net_doping_per_cm3": [1e+18, 1e+19, 1e+20, 1e+21], "seebeck_coefficient_microvolt_per_K": {"300 K": [-708, -523, -329, -155], "600 K": [275, 107, -376, -220], "900 K": [190, 179, 18, -246]}, "seebeck_coefficient_with_scattering_by_density_of_states_microvolt_per_K": {"300 K": [-530, -426, -234, -80], "600 K": [365, 372, -120, -169], "900 K": [244, 247, 252, -124]}, "seebeck_coefficient_by_axis_microvolt_per_K": {"best conducting": {"300 K": [-698, -504, -311, -144], "600 K": [333, 171, -388, -209], "900 K": [231, 222, 36, -243]}, "second": {"300 K": [-742, -564, -367, -174], "600 K": [357, 25, -375, -226], "900 K": [246, 242, -120, -243]}, "third": {"300 K": [-686, -540, -344, -164], "600 K": [61, 123, -331, -250], "900 K": [46, 27, 158, -260]}}, "conductivity_over_relaxation_time_1e18_per_ohm_m_s": {"300 K": [0.0085, 0.084, 0.82, 6.9], "600 K": [0.28, 0.22, 0.57, 5.0], "900 K": [1.6, 1.6, 1.3, 4.3]}, "conductivity_over_relaxation_time_by_axis_1e18_per_ohm_m_s": {"best conducting": {"300 K": [0.016, 0.16, 1.5, 12], "600 K": [0.32, 0.24, 0.93, 8.3], "900 K": [2.0, 1.9, 1.4, 6.6]}, "second": {"300 K": [0.0063, 0.062, 0.63, 6.1], "600 K": [0.31, 0.22, 0.52, 4.7], "900 K": [1.7, 1.6, 1.3, 4.0]}, "third": {"300 K": [0.003, 0.029, 0.29, 2.4], "600 K": [0.21, 0.2, 0.25, 2.1], "900 K": [1.2, 1.2, 1.1, 2.1]}}, "undoped_seebeck_coefficient_microvolt_per_K": {"300 K": 499, "600 K": 288, "900 K": 192}, "undoped_seebeck_coefficient_with_scattering_by_density_of_states_microvolt_per_K": {"300 K": 698, "600 K": 363, "900 K": 244}, "undoped_seebeck_coefficient_by_axis_microvolt_per_K": {"best conducting": {"300 K": 700, "600 K": 350, "900 K": 232}, "second": {"300 K": 547, "600 K": 354, "900 K": 247}, "third": {"300 K": 114, "600 K": 85, "900 K": 48}}, "undoped_conductivity_over_relaxation_time_1e18_per_ohm_m_s": {"300 K": 0.0019, "600 K": 0.29, "900 K": 1.7}, "undoped_conductivity_over_relaxation_time_by_axis_1e18_per_ohm_m_s": {"best conducting": {"300 K": 0.0023, "600 K": 0.33, "900 K": 2.0}, "second": {"300 K": 0.0021, "600 K": 0.33, "900 K": 1.7}, "third": {"300 K": 0.0015, "600 K": 0.21, "900 K": 1.2}}, "undoped_carriers_of_each_sign_per_cm3": {"300 K": 4e+16, "600 K": 8.1e+18, "900 K": 6.6e+19}, "fermi_level_above_the_conduction_band_bottom_eV": {"300 K": [-0.15, -0.09, -0.03, 0.04], "600 K": [-0.26, -0.23, -0.13, -0.01], "900 K": [-0.29, -0.28, -0.23, -0.07]}, "conductivity_mass_in_electron_masses": {"300 K": [3.3, 3.4, 3.4, 4.1], "600 K": [5.1, 5.1, 5.2, 5.6], "900 K": [6.5, 6.5, 6.5, 6.8]}, "seebeck_mass_in_electron_masses": {"300 K": [5.8, 5.9, 6.0, 6.4], "600 K": [5.8, 5.8, 5.8, 5.7], "900 K": [5.5, 5.5, 5.5, 5.5]}, "highest_power_factor_over_relaxation_time_1e10_W_per_m_K2_s": {"300 K": 17, "600 K": 24, "900 K": 26}, "doping_at_that_power_factor_per_cm3": {"300 K": 9e+20, "600 K": 1e+21, "900 K": 1e+21}, "seebeck_coefficient_at_that_power_factor_microvolt_per_K": {"300 K": -160, "600 K": -220, "900 K": -246}, "gap_of_these_bands_eV": 0.41}, "ground_state": {"method": "r²SCAN", "program": "dft", "energy_above_hull_meV_per_atom": 0, "magnetic_order": "none"}, "notes_on_the_results": {"notes": ["The undoped crystal's own electrons and holes change the coefficient by 10 μV/K or more up to 10¹⁸ per cm³ at 300 K, up to 10²⁰ at 600 K and up to 10²¹ at 900 K, and the second set's often at heavier doping and lower temperature too. Those values, of which some even have their sign reversed, hang on the gap, and on giving electrons and holes the same relaxation time.", "The bands have a gap of 0.41 eV, against a gap of 0.41 eV without spin–orbit coupling.", "Within 0.3 eV of their bottom, the conduction bands have minima at the zone-boundary point k = (0, 0.5, 0) (one valley), at the zone-boundary point k = (−0.5, 0.5, 0.5) (one valley, 0.04 eV higher), at a point near k = (−0.35, 0.28, 0.48) (2 valleys, 0.15 eV higher), at the zone-boundary point k = (0, 0, 0.5) (one valley, 0.17 eV higher) and further off at other points. Here k is in the reciprocal axes of the conventional cell. Valleys with a barrier of under 15 meV between them count as one. Where two bands cross, the interpolation can make the crossing look like a valley.", "The sums count the calculated bands' states within 1.2 eV of the band edges, with BoltzTraP2's limit on the Fermi function's argument (fd._FD_XMAX) set to 60. For the second set, our script finds the mean squared velocity at each energy in bins of 0.005 meV, on up to eight randomly shifted k-meshes.", "BoltzTraP2 interpolated the bands from 454 k-points that symmetry leaves distinct, and misses further points near the edges by about 1 meV. As a check, the sums were repeated with those further points in the interpolation, with other random shifts. That changes the given tables of Seebeck coefficients and conductivities by 2% or less, with a coefficient's size taken as at least 86 μV/K and at most 500.", "The highest power factor is sought among the dopings of 10¹⁷ to 10²¹ per cm³ that give the coefficient the carriers' own sign, and leave the Fermi level within 0.5 eV of the gap. At 600 and 900 K it is still rising at one of those limits."]}, "run_times": {"this_property": ["r²SCAN+SOC single point with band energies, 4 runs (16 atoms, 112 k-points): from 1.9 min (bands at 148 k-points) to 5.8 min (bands at 149 k-points) on 16 vCPUs, summing to 16 min.", "BoltzTraP2, band interpolation and Boltzmann transport, 2 runs (16 atoms, 14 bands): 28 s (454 irreducible k-points) and 33 s (490 irreducible k-points) on 4 vCPUs (AMD EPYC).", "BoltzTraP2, band interpolation and search for valleys (16 atoms, 14 bands, 454 irreducible k-points): 7 s on 4 vCPUs (Intel Xeon).", "Together these used 4.3 vCPU-hours."]}}